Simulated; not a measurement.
{"formula": "Zn2MnO3", "space_group": "Cc", "property": "band gap", "method": {"name": "HSE06, without phonons or spin–orbit coupling", "program": "dft", "known_error": "In our tests on eight chalcogenides of divalent manganese, HSE06 missed the measured gap by 0.3 eV on average, and was about 1 eV too narrow in the one oxide."}, "notes": ["The remaining notes are on the crystal's structure and ground state.", "r²SCAN+U can choose the wrong magnetic order, or give one to a crystal that really has none."], "structure": {"cell": {"a": 5.656, "b": 9.817, "c": 5.626, "beta": 109.21}, "sites": [["Zn", "4a", 0.0001, 0.0839, -0.0004], ["Zn", "4a", 0, 0.247, 0.5], ["Mn", "4a", 0.0005, 0.4172, 0.9979], ["O", "4a", 0.115, 0.0819, 0.371], ["O", "4a", 0.13, 0.2447, 0.8721], ["O", "4a", 0.1317, 0.4099, 0.3817]], "relaxed_in": "r²SCAN+U (U = 1.7 eV on Mn)", "starting_structure": "a calculated one from the Alexandria database"}, "values": {"band_gap_eV": 1.86, "gap_type": "direct", "valence_top_at": "Γ", "conduction_bottom_at": "Γ", "least_direct_gap_eV": 1.86, "sizes_of_the_largest_moments_within_atomic_spheres_μB": {"Mn": 4.03}}, "ground_state": {"method": "r²SCAN+U", "program": "dft", "energy_above_hull_meV_per_atom": 19, "band_gap_eV": 0.84, "magnetic_order": "antiferromagnetic"}, "run_times": {"this_property": ["HSE06 single point with band energies (12 atoms, 60 k-points, bands at 4 k-points, spin-polarised): 67 s on 16 vCPUs (AMD EPYC)."]}}